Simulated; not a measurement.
{"formula": "HfZrCoAs", "space_group": "P2_1/m", "property": "electric field gradients and quadrupole couplings", "method": {"name": "r²SCAN", "program": "dft", "known_error": "In our tests on 74 crystals, none a known magnet or with a U, 83 quadrupole couplings lay typically 10% from the measured ones, but small ones can be far off, and in four salts with nearly degenerate d orbitals Fe's Mössbauer splittings were mostly 1.6 to 3 times too large."}, "notes": ["The gradients are for atoms at rest. Vzz is the tensor's principal value of largest size. A coupling is the size of eQVzz/h, for the isotope's tabulated quadrupole moment Q (Stone, IAEA, INDC(NDS)-0833, 2021).", "Spin–orbit coupling is left out, which can move the gradients at and beside Hf. In our tests it moved some heavy elements' by next to nothing, and Bi's in Bi₂Se₃ by over half.", "The gradients are those of the magnetic state, whose order, uneven filling of the orbitals or slight distortion can give a site a gradient or an asymmetry that the structure's symmetry forbids. Where it makes a site's atoms differ, the largest is given. An NQR line leaves out the hyperfine field of that order, which would split it.", "The remaining notes are on the crystal's structure and ground state.", "r²SCAN puts the magnetic metals Cr, Fe and Co too low in energy beside many of their compounds, so one that has been made can seem unstable, most of all where that element is among its competing phases.", "r²SCAN can give a metal moments that are too large, or that the real one lacks, and can choose the wrong order."], "caution": "Some of these results are doubtful; see the notes after them.", "values": {"sites": {"Hf": {"Vzz_1e21_V_per_m2": -9.67, "asymmetry": 0.41, "isotope": "177Hf", "quadrupole_coupling_size_MHz": 788, "highest_NQR_line_MHz": 166}, "Zr": {"Vzz_1e21_V_per_m2": 2.62, "asymmetry": 0.65, "isotope": "91Zr", "quadrupole_coupling_size_MHz": 11.1, "highest_NQR_line_MHz": 3.12}, "Co": {"Vzz_1e21_V_per_m2": 2.62, "asymmetry": 0.95, "isotope": "59Co", "quadrupole_coupling_size_MHz": 26.6, "highest_NQR_line_MHz": 5.15}, "As": {"Vzz_1e21_V_per_m2": 1.56, "asymmetry": 0.49, "Vzz_axis": "along c", "isotope": "75As", "quadrupole_coupling_size_MHz": 11.8, "highest_NQR_line_MHz": 6.12}}}, "structure": {"cell": {"a": 5.302, "b": 3.679, "c": 7.569, "beta": 109.47}, "sites": [["Hf", "2e", 0.2375, 0.25, 0.4416], ["Zr", "2e", 0.6949, 0.25, 0.9138], ["Co", "2e", 0.6277, 0.25, 0.2931], ["As", "2e", 0.1297, 0.25, 0.7884]], "relaxed_in": "r²SCAN", "starting_structure": "a calculated one, made by putting other elements into a structure from the Materials Project or the Crystallography Open Database and relaxing it with the learned potential PET-OMat"}, "ground_state": {"method": "r²SCAN", "program": "dft", "energy_above_hull_meV_per_atom": 71, "magnetic_order": "antiferromagnetic"}, "notes_on_the_results": {"notes": ["By Löwdin's projections, As's p orbital along the axis of Vzz holds 1.31 electrons, and the two across it 1.31 each on average. These counts move charge from anions to cations, so they compare only between sites with like neighbours, and to about 0.03 electron. In our tests an imbalance of under 0.2 electron followed the gradient poorly.", "At Hf, Zr and Co, a coarser mesh of k-points may change the gradient by up to a quarter, or by 0.04 × 10²¹ V/m² where it is small.", "Where the asymmetry is near 1, Vzz's sign and axis say little."]}, "run_times": {"this_property": ["r²SCAN single point with electric field gradients, 2 runs (16 atoms, spin-polarised): 2.6 min (336 k-points) and 5.4 min (720 k-points) on 16 vCPUs (AMD EPYC).", "r²SCAN single point (16 atoms, 384 k-points, spin-polarised): 3.6 min on 16 vCPUs (AMD EPYC).", "Together these used 3.1 vCPU-hours."]}}